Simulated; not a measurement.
{"formula": "MnIn2GeO6", "space_group": "R3", "property": "magnetic ordering temperature, exchange couplings and magnons", "method": {"name": "r²SCAN+U (U = 1.7 eV on Mn) fit to collinear orders' energies, with a classical Monte Carlo", "program": "The DFT code and UppASD 6.0.2", "known_error": "On oxides and fluorides with a U it was mostly too low, and came within a quarter of the measured ordering temperature for 7 of 9 in our first test but only 1 of 11 in a second, where it gave 0.1 to 2 times the measured one, and it was far too high for a ferromagnetic iodide."}, "notes": ["These values belong to the calculated collinear order, which may well not be the real one, and another order would have others.", "The couplings are from the energies of collinear orders, with the relaxed crystal held. 18 runs were made, in cells of up to 40 atoms. The k-meshes have 24 to 49 points.", "The Curie–Weiss temperature is much rougher than an ordering temperature, and can have the wrong sign where couplings compete.", "A coupling's neighbours are the number of such pairs that an atom of its first site has, on average.", "With the same couplings, quantum spins S would have mean-field and Curie–Weiss temperatures (S + 1)/S times as large as these classical ones.", "With a U the couplings and magnons may still be too strong. Classical spins order too low, which can hide that in the temperature.", "The remaining notes are on the crystal's structure and ground state.", "In our tests on oxides of divalent Mn or Ni, the gap in r²SCAN with a U was mostly too narrow, by up to 1.8 eV.", "r²SCAN+U can choose the wrong magnetic order, or give one to a crystal that really has none."], "caution": "Some of these results are doubtful; see the notes after them.", "structure": {"cell": {"a": 5.315, "c": 14.107}, "sites": [["Mn", "3a", 0, 0, 0], ["In", "3a", 0, 0, 0.2184], ["In", "3a", 0, 0, 0.7261], ["Ge", "3a", 0, 0, 0.5157], ["O", "9b", 0.0096, 0.7248, 0.6057], ["O", "9b", 0.0446, 0.3425, 0.1154]], "relaxed_in": "r²SCAN+U (U = 1.7 eV on Mn)", "starting_structure": "a calculated one from the Alexandria database"}, "values": {"neel_temperature_K": null, "mean_field_temperature_K": null, "curie_weiss_temperature_K": -12, "model_keeps_the_order": null, "magnon_bandwidth_meV": null, "mean_spins_with_what_they_induce_μB": {"Mn": 5.0}, "chief_couplings": [{"pair": "Mn–Mn", "distance_Å": 5.32, "neighbours": 6, "spins": "67% opposed", "J_meV": -0.21}, {"pair": "Mn–Mn", "distance_Å": 5.62, "neighbours": 6, "spins": "67% opposed", "J_meV": -0.29}, {"pair": "Mn–Mn", "distance_Å": 7.73, "neighbours": 6, "spins": "parallel", "J_meV": 0.02}, {"pair": "Mn–Mn", "distance_Å": 9.21, "neighbours": 6, "spins": "67% opposed", "J_meV": -0.02}]}, "ground_state": {"method": "r²SCAN+U", "program": "dft", "energy_above_hull_meV_per_atom": 37, "magnetic_order": "antiferromagnetic"}, "notes_on_the_results": {"notes": ["They are fitted to E = −Σ J e·e over pairs of unit vectors, so a positive J favours parallel spins. There are 6 couplings, out to 9.4 Å, which take in those of longer bonds. Of the couplings, 2 are too small to tell from none, and taken as none. The fit misses the energies by 0.01 meV per spin, where those energies span 2.1 meV per spin.", "All of one atom's couplings add up to: Mn +1.14 meV. In such a sum each counts as positive where it favours this order. In the model, parallel spins lie 2.1 meV per spin above this order, with the structure held.", "Cooled in UppASD, the model ends in a spiral or canted state, 0.01 meV per spin below this order. That gain is 1.4% of the cooled state's energy. In that state the Mn–Mn pairs at 5.32 Å that are opposed in this order have a mean cosine of −0.83, and the Mn–Mn pairs at 5.62 Å that are parallel in this order have a mean cosine of +0.57. The gain is under twice what the fit misses its own energies by, so it doesn't show which state is really lower.", "In a classical Monte Carlo (UppASD) the cooled state orders at 1.9 K, against 4.4 K in mean field. Since that state isn't the collinear order that was calculated, neither of its temperatures is given as a value."]}, "run_times": {"this_property": ["r²SCAN+U single point, 16 runs (spin-polarised): from 8 s (20 atoms, 48 k-points) to 58 s (40 atoms, 24 k-points) on 16 vCPUs, summing to 5.6 min.", "r²SCAN+U single point, 2 runs (20 atoms, 49 k-points, spin-polarised): 18 to 19 s each on 4 vCPUs (Intel Xeon).", "UppASD, classical Heisenberg Monte Carlo temperature scan with the model's ground state (2 spins and 24 couplings per cell, supercells of some thousands of spins): 75 s on 16 vCPUs (AMD EPYC).", "Together these used 1.9 vCPU-hours."]}}